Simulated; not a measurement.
{"material": "amorphous Si₀.₉Ga₀.₁O₁.₆₇N₀.₁₉ on 4H-SiC", "family": "amorphous insulators on GaN and silicon carbide", "design": {"channel": "4H-SiC", "host": "Si", "guest": "Ga", "share": 0.1, "nitrogen": 0.1}, "what": "one periodic stack of amorphous Si₀.₉Ga₀.₁O₁.₆₇N₀.₁₉ and 4H-SiC(0001), with two interfaces", "formula": "Ga4C120H24N8O76Si155", "method": "Quenched from the melt with the learned potential PET-MAD, and partly relaxed in r²SCAN with the channel's inner planes held. The barriers use this stack's line-up, HSE06 edges for the channel, and dielectric-dependent PBE0 edges for the vibrating glass. The channel is two mirrored halves, whose backs are capped with hydrogen and face each other across a gap.", "check_against_measurements": {"summary": "Barriers for holes were compared with 18 photoemission values from three groups, mostly of simple oxides on GaN. A change of insulator within one group's values was 0.63 eV off, against 1.03 eV for predicting no change, but among the metal oxides alone it was hardly better than predicting no change. Barriers for electrons failed the same check (1.6 eV off, no better than no change), and oxynitrides, the interface's own dipole and the other properties are unchecked.", "properties": {"barrier for holes": {"bar": "missed, with an error in a change of 0.63 eV, where 0.5 was allowed and predicting no change gives 1.03", "least_change_taken_as_resolved": "0.65 eV"}}, "failed": {"barrier for electrons": "an error in a change of 1.63 eV, against a bar of 0.50 and 1.60 for predicting no change"}}, "known_limit": "Against 12 measured cases on GaN and SiC, ten of this method's conduction edges were within about 0.8 eV, as often high as low. MgO's was about 3 eV too low, and that of an oxide of Al and Ti 1.5 eV too high. So a change in the barrier for electrons between insulators was no better than predicting none.", "caveats": ["By our own rule, a cell is partly crystallised if its cations' strongest Bragg peak is over half a perfect crystal's. Glassy ones have 0.15 to 0.4 of it, and some lie between.", "The hybrid's gaps of these glasses can miss those of real films by about 2 eV either way. Silica's is 9.9 eV against a measured 8.9 (Afanas'ev and Stesmans, 2000), and MgO's barriers on GaN are 2.3 eV for holes and 0.1 for electrons, against a measured 1.2 and 2.8 (Supardan and colleagues, 2019)."], "against_photoemission": "This very pair wasn't compared. In the check's SiO₂ on 4H-SiC, the insulator's conduction edge over the channel's valence edge is 0.13 eV above one group's measured value, and the barrier for holes is 0.88 eV above one group's measured value. Nitrogen moves the valence edge, and this design may miss by another amount.", "quench_ps": 13.8, "partly_crystallised": false, "strongest_bragg_peak_of_the_cations": 0.207, "barriers_ev": {"electrons": 0.902, "holes": 4.125}, "r2scan_gap_at_one_k_point_ev": 2.389, "largest_force_left_ev_angstrom": 0.037, "structure_from_learned_potential": {"lattice_angstrom": [[9.228, 5.328, 0.0], [-9.228, 5.328, 0.0], [0.0, 0.0, 46.303]], "sites_fractional": [["Si", 0.9969, 0.5033, 0.5902], ["Si", 0.1668, 0.8396, 0.5922], ["Si", 0.9949, 0.9996, 0.5917], ["Si", 0.1636, 0.3372, 0.5892], ["Si", 0.329, 0.6695, 0.5954], ["Si", 0.3313, 0.1695, 0.5903], ["Si", 0.494, 0.5019, 0.5916], ["Si", 0.6635, 0.8453, 0.5924], ["Si", 0.4952, 0.0052, 0.592], ["Si", 0.6659, 0.3398, 0.5927], ["Si", 0.8247, 0.6599, 0.5946], ["Si", 0.8368, 0.1752, 0.5912], ["C", 0.1663, 0.6714, 0.5796], ["C", 0.3308, 0.0031, 0.5768], ["C", 0.1632, 0.1677, 0.5782], ["C", 0.3307, 0.5062, 0.5783], ["C", 0.493, 0.8352, 0.5794], ["C", 0.4983, 0.337, 0.5781], ["C", 0.6639, 0.6728, 0.5803], ["C", 0.8322, 0.0054, 0.578], ["C", 0.6655, 0.17, 0.5795], ["C", 0.8309, 0.5022, 0.5776], ["C", 0.9947, 0.8309, 0.5799], ["C", 0.9985, 0.3383, 0.5759], ["Si", 0.1674, 0.6678, 0.5381], ["Si", 0.333, 0.0002, 0.537], ["Si", 0.1659, 0.1664, 0.5373], ["Si", 0.3331, 0.5021, 0.5376], ["Si", 0.4979, 0.8329, 0.5381], ["Si", 0.5, 0.334, 0.5375], ["Si", 0.6667, 0.6681, 0.5385], ["Si", 0.8331, 0.0008, 0.5374], ["Si", 0.6664, 0.1673, 0.538], ["Si", 0.8328, 0.5005, 0.5374], ["Si", 0.9987, 0.8321, 0.5383], ["Si", 0.9993, 0.3339, 0.5364], ["C", 0.1667, 0.5, 0.524], ["C", 0.3333, 0.8333, 0.524], ["C", 0.1667, 1.0, 0.524], ["C", 0.3333, 0.3333, 0.524], ["C", 0.5, 0.6667, 0.524], ["C", 0.5, 0.1667, 0.524], ["C", 0.6667, 0.5, 0.524], ["C", 0.8333, 0.8333, 0.524], ["C", 0.6667, 1.0, 0.524], ["C", 0.8333, 0.3333, 0.524], ["C", 0.0, 0.6667, 0.524], ["C", 0.0, 0.1667, 0.524], ["Si", 0.1667, 0.5, 0.4831], ["Si", 0.3333, 0.8333, 0.4831], ["Si", 0.1667, 1.0, 0.4831], ["Si", 0.3333, 0.3333, 0.4831], ["Si", 0.5, 0.6667, 0.4831], ["Si", 0.5, 0.1667, 0.4831], ["Si", 0.6667, 0.5, 0.4831], ["Si", 0.8333, 0.8333, 0.4831], ["Si", 0.6667, 1.0, 0.4831], ["Si", 0.8333, 0.3333, 0.4831], ["Si", 0.0, 0.6667, 0.4831], ["Si", 0.0, 0.1667, 0.4831], ["C", 0.1667, 0.6667, 0.4695], ["C", 0.3333, 0.0, 0.4695], ["C", 0.1667, 0.1667, 0.4695], ["C", 0.3333, 0.5, 0.4695], ["C", 0.5, 0.8333, 0.4695], ["C", 0.5, 0.3333, 0.4695], ["C", 0.6667, 0.6667, 0.4695], ["C", 0.8333, 0.0, 0.4695], ["C", 0.6667, 0.1667, 0.4695], ["C", 0.8333, 0.5, 0.4695], ["C", 0.0, 0.8333, 0.4695], ["C", 0.0, 0.3333, 0.4695], ["Si", 0.1667, 0.6667, 0.4287], ["Si", 0.3333, 0.0, 0.4287], ["Si", 0.1667, 0.1667, 0.4287], ["Si", 0.3333, 0.5, 0.4287], ["Si", 0.5, 0.8333, 0.4287], ["Si", 0.5, 0.3333, 0.4287], ["Si", 0.6667, 0.6667, 0.4287], ["Si", 0.8333, 0.0, 0.4287], ["Si", 0.6667, 0.1667, 0.4287], ["Si", 0.8333, 0.5, 0.4287], ["Si", 0.0, 0.8333, 0.4287], ["Si", 0.0, 0.3333, 0.4287], ["C", 1.0, 0.5, 0.4152], ["C", 0.1667, 0.8333, 0.4152], ["C", 0.0, 0.0, 0.4152], ["C", 0.1667, 0.3333, 0.4152], ["C", 0.3333, 0.6667, 0.4152], ["C", 0.3333, 0.1667, 0.4152], ["C", 0.5, 0.5, 0.4152], ["C", 0.6667, 0.8333, 0.4152], ["C", 0.5, 1.0, 0.4152], ["C", 0.6667, 0.3333, 0.4152], ["C", 0.8333, 0.6667, 0.4152], ["C", 0.8333, 0.1667, 0.4152], ["Si", 1.0, 0.5, 0.3743], ["Si", 0.1667, 0.8333, 0.3743], ["Si", 0.0, 0.0, 0.3743], ["Si", 0.1667, 0.3333, 0.3743], ["Si", 0.3333, 0.6667, 0.3743], ["Si", 0.3333, 0.1667, 0.3743], ["Si", 0.5, 0.5, 0.3743], ["Si", 0.6667, 0.8333, 0.3743], ["Si", 0.5, 1.0, 0.3743], ["Si", 0.6667, 0.3333, 0.3743], ["Si", 0.8333, 0.6667, 0.3743], ["Si", 0.8333, 0.1667, 0.3743], ["C", 0.1667, 0.6667, 0.3607], ["C", 0.3333, 0.0, 0.3607], ["C", 0.1667, 0.1667, 0.3607], ["C", 0.3333, 0.5, 0.3607], ["C", 0.5, 0.8333, 0.3607], ["C", 0.5, 0.3333, 0.3607], ["C", 0.6667, 0.6667, 0.3607], ["C", 0.8333, 0.0, 0.3607], ["C", 0.6667, 0.1667, 0.3607], ["C", 0.8333, 0.5, 0.3607], ["C", 0.0, 0.8333, 0.3607], ["C", 0.0, 0.3333, 0.3607], ["H", 0.1667, 0.6667, 0.3376], ["H", 0.3333, 0.0, 0.3376], ["H", 0.1667, 0.1667, 0.3376], ["H", 0.3333, 0.5, 0.3376], ["H", 0.5, 0.8333, 0.3376], ["H", 0.5, 0.3333, 0.3376], ["H", 0.6667, 0.6667, 0.3376], ["H", 0.8333, 0.0, 0.3376], ["H", 0.6667, 0.1667, 0.3376], ["H", 0.8333, 0.5, 0.3376], ["H", 0.0, 0.8333, 0.3376], ["H", 0.0, 0.3333, 0.3376], ["Si", 0.0018, 0.5019, 0.0001], ["Si", 0.1694, 0.8327, 0.0015], ["Si", 0.0143, 0.0085, 0.9979], ["Si", 0.1733, 0.3304, 0.9999], ["Si", 0.3362, 0.6683, 0.9997], ["Si", 0.3394, 0.1703, 0.0015], ["Si", 0.506, 0.504, 0.9991], ["Si", 0.6736, 0.8315, 0.0004], ["Si", 0.5011, 0.9993, 0.0006], ["Si", 0.6729, 0.3351, 0.0011], ["Si", 0.8348, 0.6636, 0.0001], ["Si", 0.8415, 0.1664, 0.9965], ["C", 0.1694, 0.6656, 0.0142], ["C", 0.3368, 0.0017, 0.0145], ["C", 0.1732, 0.1678, 0.0153], ["C", 0.3378, 0.5022, 0.0125], ["C", 0.505, 0.834, 0.0132], ["C", 0.5059, 0.337, 0.0135], ["C", 0.6707, 0.6662, 0.0147], ["C", 0.841, 0.0021, 0.0118], ["C", 0.6718, 0.1652, 0.012], ["C", 0.8375, 0.5008, 0.0151], ["C", 0.0023, 0.8348, 0.0123], ["C", 0.0041, 0.3337, 0.0118], ["Si", 0.1668, 0.6659, 0.0546], ["Si", 0.3337, 0.0004, 0.0548], ["Si", 0.1673, 0.1664, 0.0549], ["Si", 0.3342, 0.5006, 0.0539], ["Si", 0.5008, 0.8333, 0.0542], ["Si", 0.501, 0.3346, 0.0544], ["Si", 0.6672, 0.6663, 0.0547], ["Si", 0.8352, 0.001, 0.0534], ["Si", 0.6681, 0.1661, 0.0538], ["Si", 0.834, 0.5005, 0.0549], ["Si", 0.0, 0.8339, 0.0538], ["Si", 0.0002, 0.3329, 0.0535], ["C", 0.1667, 0.5, 0.0679], ["C", 0.3333, 0.8333, 0.0679], ["C", 0.1667, 1.0, 0.0679], ["C", 0.3333, 0.3333, 0.0679], ["C", 0.5, 0.6667, 0.0679], ["C", 0.5, 0.1667, 0.0679], ["C", 0.6667, 0.5, 0.0679], ["C", 0.8333, 0.8333, 0.0679], ["C", 0.6667, 1.0, 0.0679], ["C", 0.8333, 0.3333, 0.0679], ["C", 0.0, 0.6667, 0.0679], ["C", 0.0, 0.1667, 0.0679], ["Si", 0.1667, 0.5, 0.1088], ["Si", 0.3333, 0.8333, 0.1088], ["Si", 0.1667, 1.0, 0.1088], ["Si", 0.3333, 0.3333, 0.1088], ["Si", 0.5, 0.6667, 0.1088], ["Si", 0.5, 0.1667, 0.1088], ["Si", 0.6667, 0.5, 0.1088], ["Si", 0.8333, 0.8333, 0.1088], ["Si", 0.6667, 1.0, 0.1088], ["Si", 0.8333, 0.3333, 0.1088], ["Si", 0.0, 0.6667, 0.1088], ["Si", 0.0, 0.1667, 0.1088], ["C", 0.1667, 0.6667, 0.1224], ["C", 0.3333, 0.0, 0.1224], ["C", 0.1667, 0.1667, 0.1224], ["C", 0.3333, 0.5, 0.1224], ["C", 0.5, 0.8333, 0.1224], ["C", 0.5, 0.3333, 0.1224], ["C", 0.6667, 0.6667, 0.1224], ["C", 0.8333, 0.0, 0.1224], ["C", 0.6667, 0.1667, 0.1224], ["C", 0.8333, 0.5, 0.1224], ["C", 0.0, 0.8333, 0.1224], ["C", 0.0, 0.3333, 0.1224], ["Si", 0.1667, 0.6667, 0.1631], ["Si", 0.3333, 0.0, 0.1631], ["Si", 0.1667, 0.1667, 0.1631], ["Si", 0.3333, 0.5, 0.1631], ["Si", 0.5, 0.8333, 0.1631], ["Si", 0.5, 0.3333, 0.1631], ["Si", 0.6667, 0.6667, 0.1631], ["Si", 0.8333, 0.0, 0.1631], ["Si", 0.6667, 0.1667, 0.1631], ["Si", 0.8333, 0.5, 0.1631], ["Si", 0.0, 0.8333, 0.1631], ["Si", 0.0, 0.3333, 0.1631], ["C", 1.0, 0.5, 0.1766], ["C", 0.1667, 0.8333, 0.1766], ["C", 0.0, 0.0, 0.1766], ["C", 0.1667, 0.3333, 0.1766], ["C", 0.3333, 0.6667, 0.1766], ["C", 0.3333, 0.1667, 0.1766], ["C", 0.5, 0.5, 0.1766], ["C", 0.6667, 0.8333, 0.1766], ["C", 0.5, 1.0, 0.1766], ["C", 0.6667, 0.3333, 0.1766], ["C", 0.8333, 0.6667, 0.1766], ["C", 0.8333, 0.1667, 0.1766], ["Si", 1.0, 0.5, 0.2175], ["Si", 0.1667, 0.8333, 0.2175], ["Si", 0.0, 0.0, 0.2175], ["Si", 0.1667, 0.3333, 0.2175], ["Si", 0.3333, 0.6667, 0.2175], ["Si", 0.3333, 0.1667, 0.2175], ["Si", 0.5, 0.5, 0.2175], ["Si", 0.6667, 0.8333, 0.2175], ["Si", 0.5, 1.0, 0.2175], ["Si", 0.6667, 0.3333, 0.2175], ["Si", 0.8333, 0.6667, 0.2175], ["Si", 0.8333, 0.1667, 0.2175], ["C", 0.1667, 0.6667, 0.2311], ["C", 0.3333, 0.0, 0.2311], ["C", 0.1667, 0.1667, 0.2311], ["C", 0.3333, 0.5, 0.2311], ["C", 0.5, 0.8333, 0.2311], ["C", 0.5, 0.3333, 0.2311], ["C", 0.6667, 0.6667, 0.2311], ["C", 0.8333, 0.0, 0.2311], ["C", 0.6667, 0.1667, 0.2311], ["C", 0.8333, 0.5, 0.2311], ["C", 0.0, 0.8333, 0.2311], ["C", 0.0, 0.3333, 0.2311], ["H", 0.1667, 0.6667, 0.2542], ["H", 0.3333, 0.0, 0.2542], ["H", 0.1667, 0.1667, 0.2542], ["H", 0.3333, 0.5, 0.2542], ["H", 0.5, 0.8333, 0.2542], ["H", 0.5, 0.3333, 0.2542], ["H", 0.6667, 0.6667, 0.2542], ["H", 0.8333, 0.0, 0.2542], ["H", 0.6667, 0.1667, 0.2542], ["H", 0.8333, 0.5, 0.2542], ["H", 0.0, 0.8333, 0.2542], ["H", 0.0, 0.3333, 0.2542], ["O", 0.8432, 0.9771, 0.9206], ["O", 0.8564, 0.6008, 0.6785], ["O", 0.7354, 0.3702, 0.7517], ["Si", 0.8196, 0.284, 0.7499], ["Ga", 0.4022, 0.0828, 0.9311], ["Si", 0.2871, 0.8352, 0.8432], ["O", 0.2795, 0.0444, 0.7854], ["O", 0.9797, 0.5383, 0.7921], ["Si", 0.8346, 0.8996, 0.7351], ["O", 0.9986, 0.4891, 0.6257], ["O", 0.5251, 0.7206, 0.8233], ["O", 0.8192, 0.7537, 0.8213], ["Si", 0.71, 0.2131, 0.6906], ["Si", 0.6594, 0.396, 0.7805], ["N", 0.0677, 0.9999, 0.8256], ["O", 0.3343, 0.6905, 0.9641], ["O", 0.5583, 0.1694, 0.7072], ["Si", 0.0936, 0.6952, 0.7804], ["O", 0.7152, 0.5654, 0.7799], ["O", 0.3445, 0.1818, 0.9657], ["O", 0.4726, 0.6788, 0.7617], ["O", 0.9724, 0.8035, 0.9098], ["O", 0.4702, 0.4924, 0.6259], ["N", 0.8111, 0.6362, 0.9628], ["Si", 0.4491, 0.4572, 0.66], ["O", 0.0682, 0.3822, 0.6711], ["O", 0.2204, 0.064, 0.9225], ["Ga", 0.1634, 0.8857, 0.9032], ["Si", 0.2183, 0.0818, 0.8511], ["Si", 0.9417, 0.7447, 0.6955], ["O", 0.6697, 0.3558, 0.6271], ["O", 0.982, 0.9908, 0.6265], ["O", 0.3486, 0.9173, 0.7233], ["Si", 0.8281, 0.4897, 0.9509], ["O", 0.1848, 0.309, 0.9659], ["O", 0.8549, 0.1636, 0.9611], ["Si", 0.3653, 0.6881, 0.6669], ["Si", 0.3312, 0.0156, 0.6401], ["Si", 0.847, 0.8423, 0.9049], ["N", 0.7085, 0.3352, 0.8101], ["O", 0.7313, 0.1571, 0.913], ["O", 0.0541, 0.0399, 0.9635], ["Si", 0.1549, 0.2832, 0.8925], ["O", 0.2988, 0.3133, 0.6686], ["Ga", 0.3973, 0.6076, 0.7963], ["O", 0.3825, 0.2006, 0.839], ["O", 0.1523, 0.1563, 0.8717], ["N", 0.2982, 0.1412, 0.7286], ["O", 0.9789, 0.5089, 0.9649], ["O", 0.854, 0.8799, 0.8708], ["N", 0.0065, 0.7944, 0.7776], ["O", 0.7743, 0.3566, 0.6727], ["O", 0.5022, 0.8459, 0.6724], ["Si", 0.1487, 0.2929, 0.6811], ["Si", 0.3318, 0.185, 0.7651], ["O", 0.1477, 0.3437, 0.6239], ["O", 0.4655, 0.9232, 0.8362], ["Si", 0.8772, 0.9093, 0.8373], ["O", 0.9851, 0.3926, 0.8356], ["O", 0.5885, 0.4525, 0.6704], ["O", 0.2202, 0.6636, 0.8508], ["O", 0.6592, 0.8888, 0.6261], ["Si", 0.2178, 0.7523, 0.7198], ["Si", 0.2046, 0.182, 0.9464], ["O", 0.6869, 0.9173, 0.731], ["Si", 0.5916, 0.8935, 0.8207], ["Si", 0.1547, 0.1789, 0.7338], ["Si", 0.8261, 0.7331, 0.7868], ["Si", 0.6642, 0.9312, 0.66], ["O", 0.0649, 0.742, 0.7151], ["O", 0.7644, 0.9725, 0.8297], ["O", 0.3227, 0.6706, 0.6319], ["O", 0.2098, 0.2353, 0.767], ["O", 0.7141, 0.0906, 0.6718], ["O", 0.2321, 0.483, 0.8123], ["Si", 0.3236, 0.8274, 0.9511], ["Si", 0.3826, 0.0686, 0.7076], ["O", 0.9893, 0.0469, 0.7336], ["O", 0.3276, 0.153, 0.6255], ["O", 0.4883, 0.3091, 0.7754], ["O", 0.8385, 0.7722, 0.7177], ["O", 0.4718, 0.9807, 0.965], ["O", 0.5353, 0.2405, 0.9138], ["Si", 0.9546, 0.9718, 0.6606], ["O", 0.1846, 0.8279, 0.9667], ["O", 0.191, 0.6879, 0.7543], ["O", 0.0012, 0.2433, 0.9074], ["O", 0.6787, 0.8081, 0.9655], ["O", 0.8685, 0.2047, 0.6263], ["O", 0.2507, 0.6751, 0.6926], ["O", 0.1924, 0.8661, 0.6275], ["O", 0.5232, 0.5262, 0.9636], ["Si", 0.6188, 0.8392, 0.7626], ["O", 0.8034, 0.6248, 0.629], ["O", 0.025, 0.8846, 0.6747], ["O", 0.6917, 0.3454, 0.9661], ["O", 0.6956, 0.6989, 0.9162], ["O", 0.7865, 0.8938, 0.6709], ["O", 0.8902, 0.2747, 0.7794], ["Si", 0.8888, 0.3804, 0.8079], ["O", 0.6993, 0.2949, 0.8688], ["Si", 0.7414, 0.4802, 0.6548], ["Si", 0.1271, 0.9289, 0.8], ["Si", 0.8586, 0.1334, 0.9262], ["O", 0.1654, 0.3127, 0.7159], ["O", 0.2607, 0.3052, 0.9187], ["Si", 0.011, 0.3531, 0.638], ["O", 0.4749, 0.0145, 0.6273], ["O", 0.5911, 0.9376, 0.7863], ["O", 0.1953, 0.809, 0.8093], ["O", 0.422, 0.5788, 0.6752], ["O", 0.0299, 0.1286, 0.6749], ["O", 0.8241, 0.2301, 0.719], ["O", 0.8131, 0.4432, 0.9173], ["Ga", 0.5726, 0.2572, 0.8412], ["Si", 0.1618, 0.4912, 0.8432], ["N", 0.778, 0.8404, 0.7699], ["Si", 0.6722, 0.6644, 0.9505], ["Si", 0.6951, 0.2831, 0.9037], ["O", 0.1961, 0.4195, 0.8704], ["N", 0.3287, 0.8813, 0.9173], ["O", 0.3299, 0.0318, 0.6744], ["N", 0.2295, 0.9323, 0.8624]]}, "structure_after_r2scan": {"lattice_angstrom": [[9.228, 5.328, 0.0], [-9.228, 5.328, 0.0], [0.0, 0.0, 46.303]], "sites_fractional": [["Si", 0.9962, 0.5004, 0.5904], ["Si", 0.1656, 0.8368, 0.592], ["Si", 0.9935, 0.9961, 0.5915], ["Si", 0.1635, 0.3346, 0.5893], ["Si", 0.3286, 0.6668, 0.5951], ["Si", 0.3309, 0.1671, 0.5905], ["Si", 0.4934, 0.4991, 0.5915], ["Si", 0.6628, 0.8416, 0.5923], ["Si", 0.4949, 0.0026, 0.5918], ["Si", 0.6654, 0.3369, 0.5923], ["Si", 0.8239, 0.6575, 0.5944], ["Si", 0.8359, 0.172, 0.5911], ["C", 0.1653, 0.6688, 0.5798], ["C", 0.3304, 0.0011, 0.5768], ["C", 0.1625, 0.1652, 0.5785], ["C", 0.3303, 0.5035, 0.5783], ["C", 0.493, 0.8332, 0.5794], ["C", 0.4977, 0.3347, 0.5782], ["C", 0.663, 0.6702, 0.5803], ["C", 0.8314, 0.0025, 0.5781], ["C", 0.6649, 0.1676, 0.5795], ["C", 0.8309, 0.5, 0.5777], ["C", 0.9941, 0.8287, 0.5797], ["C", 0.9983, 0.336, 0.5761], ["Si", 0.1671, 0.6672, 0.5381], ["Si", 0.3329, 1.0, 0.537], ["Si", 0.1658, 0.1659, 0.5374], ["Si", 0.333, 0.5017, 0.5375], ["Si", 0.4978, 0.8325, 0.5381], ["Si", 0.4998, 0.3335, 0.5375], ["Si", 0.6664, 0.6676, 0.5384], ["Si", 0.833, 0.0004, 0.5374], ["Si", 0.6664, 0.1668, 0.5379], ["Si", 0.8329, 0.5001, 0.5374], ["Si", 0.9985, 0.8315, 0.5382], ["Si", 0.9993, 0.3337, 0.5365], ["C", 0.1667, 0.5, 0.524], ["C", 0.3333, 0.8333, 0.524], ["C", 0.1667, 1.0, 0.524], ["C", 0.3333, 0.3333, 0.524], ["C", 0.5, 0.6667, 0.524], ["C", 0.5, 0.1667, 0.524], ["C", 0.6667, 0.5, 0.524], ["C", 0.8333, 0.8333, 0.524], ["C", 0.6667, 1.0, 0.524], ["C", 0.8333, 0.3333, 0.524], ["C", 0.0, 0.6667, 0.524], ["C", 0.0, 0.1667, 0.524], ["Si", 0.1667, 0.5, 0.4831], ["Si", 0.3333, 0.8333, 0.4831], ["Si", 0.1667, 1.0, 0.4831], ["Si", 0.3333, 0.3333, 0.4831], ["Si", 0.5, 0.6667, 0.4831], ["Si", 0.5, 0.1667, 0.4831], ["Si", 0.6667, 0.5, 0.4831], ["Si", 0.8333, 0.8333, 0.4831], ["Si", 0.6667, 1.0, 0.4831], ["Si", 0.8333, 0.3333, 0.4831], ["Si", 0.0, 0.6667, 0.4831], ["Si", 0.0, 0.1667, 0.4831], ["C", 0.1667, 0.6667, 0.4695], ["C", 0.3333, 0.0, 0.4695], ["C", 0.1667, 0.1667, 0.4695], ["C", 0.3333, 0.5, 0.4695], ["C", 0.5, 0.8333, 0.4695], ["C", 0.5, 0.3333, 0.4695], ["C", 0.6667, 0.6667, 0.4695], ["C", 0.8333, 0.0, 0.4695], ["C", 0.6667, 0.1667, 0.4695], ["C", 0.8333, 0.5, 0.4695], ["C", 0.0, 0.8333, 0.4695], ["C", 0.0, 0.3333, 0.4695], ["Si", 0.1667, 0.6667, 0.4287], ["Si", 0.3333, 0.0, 0.4287], ["Si", 0.1667, 0.1667, 0.4287], ["Si", 0.3333, 0.5, 0.4287], ["Si", 0.5, 0.8333, 0.4287], ["Si", 0.5, 0.3333, 0.4287], ["Si", 0.6667, 0.6667, 0.4287], ["Si", 0.8333, 0.0, 0.4287], ["Si", 0.6667, 0.1667, 0.4287], ["Si", 0.8333, 0.5, 0.4287], ["Si", 0.0, 0.8333, 0.4287], ["Si", 0.0, 0.3333, 0.4287], ["C", 1.0, 0.5, 0.4152], ["C", 0.1667, 0.8333, 0.4152], ["C", 0.0, 0.0, 0.4152], ["C", 0.1667, 0.3333, 0.4152], ["C", 0.3333, 0.6667, 0.4152], ["C", 0.3333, 0.1667, 0.4152], ["C", 0.5, 0.5, 0.4152], ["C", 0.6667, 0.8333, 0.4152], ["C", 0.5, 1.0, 0.4152], ["C", 0.6667, 0.3333, 0.4152], ["C", 0.8333, 0.6667, 0.4152], ["C", 0.8333, 0.1667, 0.4152], ["Si", 1.0, 0.5, 0.3743], ["Si", 0.1667, 0.8333, 0.3743], ["Si", 0.0, 0.0, 0.3743], ["Si", 0.1667, 0.3333, 0.3743], ["Si", 0.3333, 0.6667, 0.3743], ["Si", 0.3333, 0.1667, 0.3743], ["Si", 0.5, 0.5, 0.3743], ["Si", 0.6667, 0.8333, 0.3743], ["Si", 0.5, 1.0, 0.3743], ["Si", 0.6667, 0.3333, 0.3743], ["Si", 0.8333, 0.6667, 0.3743], ["Si", 0.8333, 0.1667, 0.3743], ["C", 0.1667, 0.6667, 0.3607], ["C", 0.3333, 0.0, 0.3607], ["C", 0.1667, 0.1667, 0.3607], ["C", 0.3333, 0.5, 0.3607], ["C", 0.5, 0.8333, 0.3607], ["C", 0.5, 0.3333, 0.3607], ["C", 0.6667, 0.6667, 0.3607], ["C", 0.8333, 0.0, 0.3607], ["C", 0.6667, 0.1667, 0.3607], ["C", 0.8333, 0.5, 0.3607], ["C", 0.0, 0.8333, 0.3607], ["C", 0.0, 0.3333, 0.3607], ["H", 0.1667, 0.6667, 0.3376], ["H", 0.3333, 0.0, 0.3376], ["H", 0.1667, 0.1667, 0.3376], ["H", 0.3333, 0.5, 0.3376], ["H", 0.5, 0.8333, 0.3376], ["H", 0.5, 0.3333, 0.3376], ["H", 0.6667, 0.6667, 0.3376], ["H", 0.8333, 0.0, 0.3376], ["H", 0.6667, 0.1667, 0.3376], ["H", 0.8333, 0.5, 0.3376], ["H", 0.0, 0.8333, 0.3376], ["H", 0.0, 0.3333, 0.3376], ["Si", 0.9999, 0.4996, 0.0002], ["Si", 0.168, 0.8305, 0.0015], ["Si", 0.0118, 0.0059, 0.9981], ["Si", 0.1716, 0.3284, 0.9996], ["Si", 0.3346, 0.6661, 0.9999], ["Si", 0.3377, 0.1681, 0.0016], ["Si", 0.5035, 0.5015, 0.9995], ["Si", 0.6719, 0.8294, 0.0005], ["Si", 0.4994, 0.9972, 0.0007], ["Si", 0.6708, 0.3324, 0.0013], ["Si", 0.8331, 0.6612, 0.0003], ["Si", 0.8391, 0.1634, 0.9968], ["C", 0.1677, 0.6635, 0.0142], ["C", 0.3352, 0.9999, 0.0144], ["C", 0.1716, 0.166, 0.0151], ["C", 0.3356, 0.4999, 0.0124], ["C", 0.5039, 0.8323, 0.0131], ["C", 0.5043, 0.3349, 0.0134], ["C", 0.669, 0.6643, 0.0147], ["C", 0.8391, 0.9997, 0.0118], ["C", 0.6701, 0.163, 0.012], ["C", 0.8358, 0.4985, 0.0151], ["C", 0.001, 0.8327, 0.0121], ["C", 0.0027, 0.3317, 0.0115], ["Si", 0.1664, 0.6654, 0.0546], ["Si", 0.3334, 0.0001, 0.0548], ["Si", 0.1671, 0.1661, 0.0548], ["Si", 0.3337, 0.5001, 0.0539], ["Si", 0.5007, 0.833, 0.0542], ["Si", 0.5008, 0.3342, 0.0544], ["Si", 0.667, 0.6659, 0.0547], ["Si", 0.8348, 0.0004, 0.0535], ["Si", 0.6677, 0.1656, 0.0538], ["Si", 0.8337, 0.5001, 0.0549], ["Si", 0.9997, 0.8335, 0.0538], ["Si", 0.0001, 0.3327, 0.0534], ["C", 0.1667, 0.5, 0.0679], ["C", 0.3333, 0.8333, 0.0679], ["C", 0.1667, 1.0, 0.0679], ["C", 0.3333, 0.3333, 0.0679], ["C", 0.5, 0.6667, 0.0679], ["C", 0.5, 0.1667, 0.0679], ["C", 0.6667, 0.5, 0.0679], ["C", 0.8333, 0.8333, 0.0679], ["C", 0.6667, 1.0, 0.0679], ["C", 0.8333, 0.3333, 0.0679], ["C", 0.0, 0.6667, 0.0679], ["C", 0.0, 0.1667, 0.0679], ["Si", 0.1667, 0.5, 0.1088], ["Si", 0.3333, 0.8333, 0.1088], ["Si", 0.1667, 1.0, 0.1088], ["Si", 0.3333, 0.3333, 0.1088], ["Si", 0.5, 0.6667, 0.1088], ["Si", 0.5, 0.1667, 0.1088], ["Si", 0.6667, 0.5, 0.1088], ["Si", 0.8333, 0.8333, 0.1088], ["Si", 0.6667, 1.0, 0.1088], ["Si", 0.8333, 0.3333, 0.1088], ["Si", 0.0, 0.6667, 0.1088], ["Si", 0.0, 0.1667, 0.1088], ["C", 0.1667, 0.6667, 0.1224], ["C", 0.3333, 0.0, 0.1224], ["C", 0.1667, 0.1667, 0.1224], ["C", 0.3333, 0.5, 0.1224], ["C", 0.5, 0.8333, 0.1224], ["C", 0.5, 0.3333, 0.1224], ["C", 0.6667, 0.6667, 0.1224], ["C", 0.8333, 0.0, 0.1224], ["C", 0.6667, 0.1667, 0.1224], ["C", 0.8333, 0.5, 0.1224], ["C", 0.0, 0.8333, 0.1224], ["C", 0.0, 0.3333, 0.1224], ["Si", 0.1667, 0.6667, 0.1631], ["Si", 0.3333, 0.0, 0.1631], ["Si", 0.1667, 0.1667, 0.1631], ["Si", 0.3333, 0.5, 0.1631], ["Si", 0.5, 0.8333, 0.1631], ["Si", 0.5, 0.3333, 0.1631], ["Si", 0.6667, 0.6667, 0.1631], ["Si", 0.8333, 0.0, 0.1631], ["Si", 0.6667, 0.1667, 0.1631], ["Si", 0.8333, 0.5, 0.1631], ["Si", 0.0, 0.8333, 0.1631], ["Si", 0.0, 0.3333, 0.1631], ["C", 1.0, 0.5, 0.1766], ["C", 0.1667, 0.8333, 0.1766], ["C", 0.0, 0.0, 0.1766], ["C", 0.1667, 0.3333, 0.1766], ["C", 0.3333, 0.6667, 0.1766], ["C", 0.3333, 0.1667, 0.1766], ["C", 0.5, 0.5, 0.1766], ["C", 0.6667, 0.8333, 0.1766], ["C", 0.5, 1.0, 0.1766], ["C", 0.6667, 0.3333, 0.1766], ["C", 0.8333, 0.6667, 0.1766], ["C", 0.8333, 0.1667, 0.1766], ["Si", 1.0, 0.5, 0.2175], ["Si", 0.1667, 0.8333, 0.2175], ["Si", 0.0, 0.0, 0.2175], ["Si", 0.1667, 0.3333, 0.2175], ["Si", 0.3333, 0.6667, 0.2175], ["Si", 0.3333, 0.1667, 0.2175], ["Si", 0.5, 0.5, 0.2175], ["Si", 0.6667, 0.8333, 0.2175], ["Si", 0.5, 1.0, 0.2175], ["Si", 0.6667, 0.3333, 0.2175], ["Si", 0.8333, 0.6667, 0.2175], ["Si", 0.8333, 0.1667, 0.2175], ["C", 0.1667, 0.6667, 0.2311], ["C", 0.3333, 0.0, 0.2311], ["C", 0.1667, 0.1667, 0.2311], ["C", 0.3333, 0.5, 0.2311], ["C", 0.5, 0.8333, 0.2311], ["C", 0.5, 0.3333, 0.2311], ["C", 0.6667, 0.6667, 0.2311], ["C", 0.8333, 0.0, 0.2311], ["C", 0.6667, 0.1667, 0.2311], ["C", 0.8333, 0.5, 0.2311], ["C", 0.0, 0.8333, 0.2311], ["C", 0.0, 0.3333, 0.2311], ["H", 0.1667, 0.6667, 0.2542], ["H", 0.3333, 0.0, 0.2542], ["H", 0.1667, 0.1667, 0.2542], ["H", 0.3333, 0.5, 0.2542], ["H", 0.5, 0.8333, 0.2542], ["H", 0.5, 0.3333, 0.2542], ["H", 0.6667, 0.6667, 0.2542], ["H", 0.8333, 0.0, 0.2542], ["H", 0.6667, 0.1667, 0.2542], ["H", 0.8333, 0.5, 0.2542], ["H", 0.0, 0.8333, 0.2542], ["H", 0.0, 0.3333, 0.2542], ["O", 0.8369, 0.9689, 0.9197], ["O", 0.869, 0.5901, 0.6764], ["O", 0.7102, 0.3393, 0.7526], ["Si", 0.8052, 0.2648, 0.7507], ["Ga", 0.3979, 0.077, 0.9322], ["Si", 0.2791, 0.8196, 0.8433], ["O", 0.2724, 0.0297, 0.7861], ["O", 0.9708, 0.522, 0.7912], ["Si", 0.825, 0.8775, 0.7333], ["O", 0.9964, 0.4832, 0.6261], ["O", 0.5164, 0.7008, 0.8215], ["O", 0.8086, 0.7369, 0.8205], ["Si", 0.7057, 0.2014, 0.6908], ["Si", 0.6447, 0.3794, 0.7811], ["N", 0.0578, 0.9819, 0.8258], ["O", 0.3331, 0.687, 0.9643], ["O", 0.5537, 0.1518, 0.7079], ["Si", 0.0861, 0.6798, 0.78], ["O", 0.708, 0.5494, 0.779], ["O", 0.3415, 0.1771, 0.9656], ["O", 0.4643, 0.6595, 0.7606], ["O", 0.9673, 0.7965, 0.9097], ["O", 0.4686, 0.4865, 0.626], ["N", 0.8062, 0.6308, 0.9629], ["Si", 0.4511, 0.4551, 0.66], ["O", 0.0631, 0.371, 0.6714], ["O", 0.2161, 0.0562, 0.9227], ["Ga", 0.1591, 0.878, 0.9038], ["Si", 0.2086, 0.0667, 0.8514], ["Si", 0.9399, 0.7308, 0.6947], ["O", 0.6703, 0.3508, 0.6269], ["O", 0.9768, 0.9801, 0.6264], ["O", 0.3432, 0.9041, 0.7238], ["Si", 0.8248, 0.4857, 0.9512], ["O", 0.184, 0.3055, 0.9657], ["O", 0.8502, 0.1561, 0.9612], ["Si", 0.3645, 0.6829, 0.6665], ["Si", 0.3298, 0.0101, 0.6399], ["Si", 0.8398, 0.8321, 0.9048], ["N", 0.698, 0.3243, 0.8109], ["O", 0.7265, 0.1502, 0.9132], ["O", 0.0499, 0.0362, 0.9634], ["Si", 0.147, 0.27, 0.8923], ["O", 0.3013, 0.3122, 0.6695], ["Ga", 0.3862, 0.589, 0.7949], ["O", 0.3731, 0.1889, 0.8399], ["O", 0.1394, 0.1392, 0.8719], ["N", 0.2938, 0.1271, 0.729], ["O", 0.9761, 0.5059, 0.9649], ["O", 0.8406, 0.8604, 0.8703], ["N", 0.9994, 0.7786, 0.7776], ["O", 0.763, 0.3434, 0.6731], ["O", 0.5005, 0.8412, 0.6725], ["Si", 0.1466, 0.2841, 0.681], ["Si", 0.3206, 0.1691, 0.7655], ["O", 0.1477, 0.341, 0.6242], ["O", 0.4564, 0.9025, 0.8355], ["Si", 0.8676, 0.8918, 0.8369], ["O", 0.9751, 0.3808, 0.8357], ["O", 0.5932, 0.4551, 0.6705], ["O", 0.2113, 0.6483, 0.8509], ["O", 0.6582, 0.88, 0.6264], ["Si", 0.2138, 0.7392, 0.7198], ["Si", 0.2006, 0.1758, 0.9466], ["O", 0.6773, 0.8954, 0.7295], ["Si", 0.5818, 0.8738, 0.8197], ["Si", 0.1452, 0.1585, 0.733], ["Si", 0.8186, 0.7172, 0.7861], ["Si", 0.6629, 0.9229, 0.66], ["O", 0.061, 0.7298, 0.7155], ["O", 0.754, 0.9542, 0.829], ["O", 0.3217, 0.6658, 0.6318], ["O", 0.1919, 0.2099, 0.7668], ["O", 0.7164, 0.0825, 0.6722], ["O", 0.221, 0.4706, 0.8117], ["Si", 0.3218, 0.8225, 0.9511], ["Si", 0.3781, 0.0549, 0.7077], ["O", 0.9812, 0.0237, 0.7316], ["O", 0.3281, 0.1492, 0.6259], ["O", 0.4722, 0.2985, 0.7774], ["O", 0.8284, 0.7478, 0.7165], ["O", 0.469, 0.9778, 0.9648], ["O", 0.5303, 0.2332, 0.9141], ["Si", 0.9522, 0.9617, 0.6604], ["O", 0.1834, 0.8242, 0.9666], ["O", 0.1857, 0.6733, 0.7543], ["O", 0.9954, 0.234, 0.9074], ["O", 0.6773, 0.8047, 0.9656], ["O", 0.8678, 0.1988, 0.6263], ["O", 0.2489, 0.6654, 0.6925], ["O", 0.1903, 0.8624, 0.6274], ["O", 0.5188, 0.5229, 0.9638], ["Si", 0.6106, 0.8197, 0.7613], ["O", 0.7999, 0.6202, 0.6287], ["O", 0.0216, 0.8746, 0.6751], ["O", 0.6895, 0.341, 0.9662], ["O", 0.6887, 0.6902, 0.9163], ["O", 0.7849, 0.8852, 0.6715], ["O", 0.875, 0.2578, 0.7804], ["Si", 0.8775, 0.3676, 0.8082], ["O", 0.6935, 0.2883, 0.8693], ["Si", 0.7411, 0.4736, 0.654], ["Si", 0.1192, 0.9126, 0.8002], ["Si", 0.8529, 0.1249, 0.9265], ["O", 0.1577, 0.2955, 0.7161], ["O", 0.2552, 0.2958, 0.9182], ["Si", 0.0093, 0.3472, 0.6381], ["O", 0.4736, 0.0092, 0.6274], ["O", 0.5822, 0.9177, 0.7851], ["O", 0.1876, 0.7923, 0.8091], ["O", 0.4256, 0.5776, 0.6751], ["O", 0.0333, 0.1193, 0.6743], ["O", 0.8204, 0.2214, 0.7195], ["O", 0.8091, 0.4374, 0.9175], ["Ga", 0.5638, 0.2492, 0.8424], ["Si", 0.1522, 0.4768, 0.8429], ["N", 0.7702, 0.8221, 0.7684], ["Si", 0.668, 0.6597, 0.9508], ["Si", 0.6906, 0.2768, 0.9044], ["O", 0.1882, 0.4034, 0.8694], ["N", 0.3252, 0.8762, 0.9174], ["O", 0.3264, 0.0206, 0.6745], ["N", 0.2218, 0.9176, 0.8621]]}, "definitions": "The barrier for holes is the channel's valence edge less the insulator's, and that for electrons is the insulator's conduction edge less the channel's. By our own rule, the glass's valence edge passes over one filled level for every 20 anions, which in oxides usually puts it 0.2 to 0.7 eV under the highest, and with nitrogen can put it further. Its conduction edge passes over up to as many empty levels that are spread over fewer than ten atoms.", "run_times": ["r²SCAN and HSE06 on the channel's crystal (8 atoms): 8 s on 16 vCPUs (Intel Xeon).", "melt, quench and vibrations of the glass with PET-MAD, 6 runs (117 atoms): 2,548 to 3,934 s each on 4 vCPUs (AMD EPYC).", "r²SCAN relaxation of the glass in the DFT code, 6 runs (117 atoms): 154 to 211 s each on 16 vCPUs (AMD EPYC).", "levels of the glass in the DFT code, once with HSE06 and twice with dielectric-dependent PBE0, 6 runs (117 atoms): 202 to 371 s each on 16 vCPUs (AMD EPYC).", "melt and quench of the insulator on the channel with PET-MAD, 10 runs (291 atoms): 1,149 to 1,743 s each on 16 vCPUs (AMD EPYC, Intel Xeon).", "r²SCAN relaxation of the stack in the DFT code, 10 runs (387 atoms): 165 to 654 s each on 16 vCPUs (AMD EPYC, Intel Xeon)."]}